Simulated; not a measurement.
{"formula": "HgBeTe2", "space_group": "P-4m2", "property": "electric field gradients and quadrupole couplings", "method": {"name": "r²SCAN+rVV10", "program": "dft", "known_error": "These runs use's own PAW data, which differ from the ground state's."}, "notes": ["The gradients are for atoms at rest. Vzz is the tensor's principal value of largest size. A coupling is the size of eQVzz/h, for the isotope's tabulated quadrupole moment Q (Stone, IAEA, INDC(NDS)-0833, 2021).", "Spin–orbit coupling is left out, which can move the gradients at and beside Hg and Te. In our tests it moved some heavy elements' by next to nothing, and Bi's in Bi₂Se₃ by over half.", "We haven't compared a gradient at Hg with measurement, so the known error doesn't cover it.", "The remaining notes are on the crystal's structure and ground state.", "Without spin–orbit coupling, a narrow gap in r²SCAN+rVV10 of a compound of Sb, Te, Hg or Tl can be too wide as well as too narrow.", "With spin–orbit coupling a gap in r²SCAN+rVV10 is usually too narrow, so it needn't be nearer the real one than the gap without."], "values": {"sites": {"Hg": {"Vzz_1e21_V_per_m2": -10.7, "asymmetry": 0.0, "Vzz_axis": "along c", "isotope": "201Hg", "quadrupole_coupling_size_MHz": 101, "highest_NQR_line_MHz": 50.3}, "Be": {"Vzz_1e21_V_per_m2": 0.122, "asymmetry": 0.0, "isotope": "9Be", "quadrupole_coupling_size_MHz": 0.156, "highest_NQR_line_MHz": 0.078}, "Te": {"Vzz_1e21_V_per_m2": 4.82, "asymmetry": 0.54}}}, "structure": {"cell": {"a": 4.238, "c": 6.248}, "sites": [["Hg", "1a", 0, 0, 0], ["Be", "1c", 0.5, 0.5, 0.5], ["Te", "2g", 0, 0.5, 0.2919]], "relaxed_in": "r²SCAN+rVV10", "starting_structure": "a calculated one from the Open Quantum Materials Database"}, "ground_state": {"method": "r²SCAN+rVV10", "program": "dft", "energy_above_hull_meV_per_atom": 52, "magnetic_order": "none"}, "run_times": {"this_property": ["r²SCAN+rVV10 single point with electric field gradients (4 atoms, 384 k-points): 23 s on 4 vCPUs (Intel Xeon)."]}}